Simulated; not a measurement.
{"formula": "Cs2S5", "space_group": "P2_12_12_1", "property": "band gap under pressure", "method": {"name": "r²SCAN+rVV10, from cells of slightly less and more volume with the shape and atoms relaxed, at 0 K", "program": "dft", "known_error": "In our tests of r²SCAN on nine mostly stiff crystals without moments, the gap's dE/d ln V was on average 1.0 eV from the measured one and its dE/dP 7 meV per GPa, though a soft crystal's error per GPa can be many times that."}, "notes": ["The remaining notes are on the crystal's structure and ground state.", "The gap in r²SCAN+rVV10 is typically 20 to 30% too narrow, by our tests."], "caution": "Some of these results are doubtful; see the notes after them.", "structure": {"cell": {"a": 6.741, "b": 7.165, "c": 18.106}, "sites": [["Cs", "4a", 0.075, 0.2375, 0.1611], ["Cs", "4a", 0.1058, 0.0762, 0.5184], ["S", "4a", 0.0473, 0.7315, 0.1556], ["S", "4a", 0.0664, 0.8968, 0.8094], ["S", "4a", 0.0705, 0.1236, 0.8817], ["S", "4a", 0.0893, 0.5738, 0.5243], ["S", "4a", 0.2564, 0.6892, 0.8493]], "relaxed_in": "r²SCAN+rVV10", "starting_structure": "a measured one from the Crystallography Open Database"}, "values": {"gap_slope_with_pressure_meV_per_GPa": -46.7, "gap_slope_with_log_volume_eV": 0.66, "least_direct_gap_slope_with_log_volume_eV": 0.67, "hydrostatic_bulk_modulus_GPa": 14.1}, "ground_state": {"method": "r²SCAN+rVV10", "program": "dft", "energy_above_hull_meV_per_atom": 0, "band_gap_eV": 1.92, "magnetic_order": "none"}, "notes_on_the_results": {"notes": ["With 2% less and more volume (steps of 0.02 in ln V), and the shape and atoms relaxed, the pressure changes by +0.30 and −0.26 GPa, which is a bulk modulus of 14.1 GPa. Each 1% of volume changes a by 0.33%, b by 0.26% and c by 0.41%.", "The r²SCAN+rVV10 gap changes by −12 meV when squeezed and by +14 meV when stretched, so dE/d ln V is 0.66 eV and dE/dP is −46.7 meV per GPa.", "The gap stays direct, so the least direct gap has nearly the same slope.", "A slope of under 1 eV in the volume is within the method's error, so even its sign is unsure.", "The remaining notes are on the crystal's structure and ground state.", "Learned potentials relaxed some other structures of this formula and put them higher, and DFT didn't calculate them, so one may still be lower."]}, "run_times": {"this_property": ["r²SCAN+rVV10 relaxation in a fixed cell, 8 runs (28 atoms, 50 k-points): from 47 s (4 steps) to 67 s (6 steps) on 16 vCPUs (AMD EPYC), summing to 7.3 min.", "r²SCAN+rVV10 single point with band energies, 3 runs (28 atoms, 12 k-points): from 20 s (bands at 25 k-points) to 24 s (bands at 32 k-points) on 16 vCPUs (AMD EPYC), summing to 64 s.", "Together these used 2.2 vCPU-hours."]}}